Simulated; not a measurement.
{"material": "amorphous SiO₂/largely crystalline HfO₂ with an oxide layer of 50% Sc and 50% W", "family": "dipole layers between amorphous silica and largely crystalline hafnia", "design": {"dopant": "W", "codopant": "Sc", "share": 50}, "added_cations_1e14_per_cm2": {"Sc": 3.63, "W": 3.63}, "method": "Learned potentials made this structure. NEP89 quenched the two films, and PET-MAD relaxed them, and then, with every mass set to 25 u, melted the middle of the stack at 5000 K, held it at 3200 K for 4.5 ps, cooled it to 1400 K in 9 ps and then to 100 K, and relaxed it. r²SCAN at 500 eV (PAW, Γ point, dipole correction) then relaxed it for up to 12 steps, towards 0.12 eV/Å. Atoms tagged 0 stayed where the potentials put them, and those tagged 2 moved as one body. The undoped stacks' and crystalline oxides' values were calculated beforehand in the DFT code, with the same PAW files. A threshold shift is the vacuum step of a blank, which is the same stack with a layer of HfO₂, less this stack's.", "check_against_measurements": "This method missed its check: for six elements, differences between mean shifts were 0.32 V off, where 0.25 was allowed and predicting no change gives 0.44. That supports a large change's direction, and not its size. The other quantities are unchecked. Measured with Sc alone, in other stacks: −0.05 V for a whole film of its oxide, with fixed charge taken out (Adachi et al., ECS Transactions 11(4), 157, 2007). No measured shift was compared for W.", "limits": "There is no silicon channel, gate metal or fixed charge, and the layer was put at the interface by hand. The potentials have no explicit long-range electrostatics. PET-MAD's energies favour large dipoles more than r²SCAN's do, so it probably exaggerates differences between layers. The slab's free faces can set its gap. The melt's height is fixed by an assumed volume for each oxide, which the added thickness mostly repeats.", "note": "This is one small glass. Its step scatters from glass to glass by 0.6 to 1.2 V, depending on the layer, so only the mean of many is a prediction. A state's shares are as the DFT code divides it among the atoms, and another division would give other shares.", "zero_of_the_shifts": "The blank only adds HfO₂ to HfO₂, which should shift nothing, yet its vacuum step lies 0.26 ± 0.05 V from that of the stack with no layer, for an unknown cause. So the zero of these shifts is unsure by about that much, and those from the blank were mostly more negative than the measured ones. This layer's mean shift is negative from the blank and positive from the stack with no layer, so the calculation doesn't show which way it moves a threshold.", "threshold_shift_of_all_cells_V": {"mean": -0.121, "standard_error": 0.074, "cells": 128, "mean_from_the_stack_with_no_layer": 0.144}, "r2SCAN": {"vacuum_step_hafnia_less_silica_eV": -0.872, "slab_gap_eV": 2.77, "highest_filled_state_shares": {"O": 0.95, "Si": 0.01, "Hf": 0.02, "W": 0.0, "Sc": 0.01}, "lowest_empty_state_shares": {"O": 0.4, "Si": 0.03, "Hf": 0.0, "W": 0.57, "Sc": 0.0}, "threshold_shift_V": -0.83, "largest_force_left_eV_per_angstrom": 0.116, "dopants": {"Sc": {"effective_coordination_number": 4.67, "oxygen_bond_angstrom": 2.048, "share_of_its_oxygens_on_Si": 0.24, "share_of_its_oxygens_on_Hf": 0.47}, "W": {"effective_coordination_number": 4.82, "oxygen_bond_angstrom": 1.856, "share_of_its_oxygens_on_Si": 0.3, "share_of_its_oxygens_on_Hf": 0.4}}, "Si_O_Si_bridges": 43, "oxygens_on_one_Si": 10, "O_O_bonds": 0}, "structure_from_the_learned_potentials": {"cell_angstrom": [10.5, 10.5, 30.0], "elements": "O O O O O Si Si Si Si O Si Si O O O O O O O O Si Si O O Si Si O O O O Si O O Si Si O O Si O O Si Si Si Si O Si O O O O O O Si Si O O O Si O O O O O Si O O O O O Si O O Hf O Hf Hf Hf Hf O O O O O O O O O O O Hf O O O O O O O O O O O O O O Hf Hf Hf O O O O O Hf Hf Hf O O O O O Hf Hf Hf Hf Hf Hf O Hf O Hf Hf O O O O O Hf Hf O O Hf O O O O O O O W Sc W Sc O O O O O O O O O O Sc W Sc O O O W O", "tags": "01101001111001001110010101100011110000111111101110000111000000000011100122111121112121122122212112121221121221212121121212212222112211112122211211111111111111111111111111", "positions_angstrom": [[1.5, 6.109, 8.754], [0.587, 6.575, 12.406], [3.325, 0.07, 17.231], [9.453, 1.032, 5.427], [7.647, 9.791, 11.976], [4.208, 8.184, 6.432], [9.647, 2.476, 6.222], [8.212, 8.628, 12.941], [0.528, 8.122, 11.797], [4.217, 9.778, 11.107], [8.15, 4.833, 9.537], [3.072, 6.487, 8.62], [7.533, 4.379, 8.123], [9.799, 4.133, 12.687], [8.498, 3.562, 5.808], [2.8, 2.696, 7.746], [2.256, 1.71, 10.014], [3.032, 1.172, 12.354], [3.622, 9.572, 13.759], [9.347, 2.106, 7.785], [7.524, 4.675, 6.537], [8.457, 3.449, 12.046], [7.769, 8.031, 7.865], [3.849, 3.643, 11.085], [6.704, 9.218, 7.895], [0.076, 6.757, 9.071], [7.592, 7.172, 12.515], [3.265, 4.152, 5.662], [8.193, 6.123, 6.152], [9.105, 8.671, 5.625], [2.74, 2.44, 11.386], [5.923, 3.381, 17.099], [8.95, 0.585, 9.979], [4.926, 3.379, 15.855], [9.963, 10.041, 5.938], [0.976, 9.902, 5.419], [5.645, 8.907, 6.71], [2.952, 1.328, 8.61], [6.338, 0.96, 10.63], [1.519, 3.25, 12.082], [6.826, 5.872, 11.928], [3.141, 10.014, 12.306], [7.842, 0.689, 11.199], [3.898, 5.279, 11.405], [9.572, 5.588, 9.506], [2.338, 2.895, 6.189], [8.265, 1.857, 12.273], [3.584, 6.294, 10.172], [7.102, 5.782, 10.323], [3.351, 7.867, 7.785], [0.69, 3.065, 6.057], [9.98, 10.101, 7.56], [4.397, 5.188, 6.3], [5.232, 10.425, 10.033], [5.933, 9.154, 9.318], [5.224, 5.875, 12.114], [5.934, 4.643, 6.097], [2.359, 10.478, 6.034], [3.961, 5.355, 7.868], [3.424, 9.337, 5.612], [2.252, 0.192, 7.666], [2.692, 1.472, 5.439], [4.458, 0.77, 8.874], [8.807, 7.499, 6.758], [10.143, 7.243, 7.622], [4.354, 6.725, 5.685], [0.186, 7.902, 10.216], [8.444, 3.519, 10.423], [4.926, 4.708, 14.97], [9.003, 0.622, 8.342], [7.481, 0.161, 7.912], [1.803, 9.114, 11.924], [3.953, 4.984, 24.152], [5.103, 3.232, 24.577], [7.704, 8.506, 20.467], [2.896, 5.081, 20.367], [0.247, 3.227, 19.153], [0.318, 8.498, 20.234], [10.353, 3.242, 24.581], [1.529, 10.035, 20.971], [4.005, 1.978, 18.505], [6.697, 6.732, 20.937], [2.661, 3.24, 24.528], [10.157, 8.395, 18.344], [5.423, 4.984, 22.763], [1.579, 1.55, 18.882], [1.466, 6.887, 20.963], [5.422, 8.485, 22.761], [10.349, 10.241, 24.576], [5.569, 3.384, 19.067], [7.907, 10.24, 24.527], [7.949, 8.489, 22.569], [5.424, 1.487, 22.758], [9.268, 3.031, 20.572], [2.658, 10.237, 24.524], [9.219, 9.925, 20.403], [1.673, 4.757, 18.796], [2.702, 1.492, 22.569], [9.495, 4.851, 18.818], [2.7, 8.491, 22.564], [4.048, 0.07, 20.331], [5.1, 10.236, 24.574], [5.098, 6.734, 24.576], [4.062, 6.755, 20.567], [5.561, 6.674, 19.025], [1.288, 10.242, 23.051], [5.037, 0.063, 18.452], [7.951, 4.988, 22.572], [10.349, 6.738, 24.577], [6.759, 10.242, 20.962], [7.906, 6.742, 24.527], [2.078, 8.443, 18.977], [6.542, 3.236, 23.052], [8.078, 1.289, 20.348], [1.291, 3.242, 23.053], [7.371, 7.854, 18.604], [9.235, 7.015, 20.321], [7.953, 1.491, 22.57], [6.544, 1.379, 18.972], [7.91, 3.24, 24.528], [3.312, 8.639, 20.518], [3.951, 8.485, 24.15], [9.201, 8.489, 24.155], [8.212, 4.852, 20.482], [6.537, 6.736, 23.052], [9.204, 4.988, 24.156], [2.657, 6.741, 24.52], [3.956, 1.486, 24.152], [4.031, 3.326, 20.625], [9.109, 6.714, 18.027], [6.539, 10.237, 23.051], [0.172, 8.491, 22.765], [0.495, 10.129, 16.598], [6.806, 3.252, 20.831], [0.262, 6.472, 16.876], [4.338, 5.048, 18.801], [9.205, 1.491, 24.156], [2.877, 1.681, 20.447], [0.174, 1.495, 22.765], [2.702, 4.986, 22.567], [1.286, 6.74, 23.048], [8.138, 9.747, 16.882], [4.953, 8.66, 19.17], [0.172, 4.99, 22.763], [4.943, 1.953, 15.114], [5.768, 7.866, 14.613], [3.334, 3.512, 16.56], [8.089, 7.023, 16.29], [1.014, 4.842, 12.942], [1.342, 8.238, 17.142], [6.844, 8.33, 15.984], [1.697, 5.116, 16.762], [9.814, 8.706, 12.665], [0.882, 2.991, 17.067], [2.296, 1.331, 15.459], [1.167, 4.734, 14.658], [9.154, 1.525, 15.629], [1.443, 3.27, 20.888], [2.728, 6.826, 16.31], [7.321, 4.465, 12.6], [7.93, 8.972, 14.49], [5.669, 9.769, 16.573], [4.137, 0.198, 15.279], [9.429, 0.464, 16.928], [4.467, 6.533, 15.383], [9.348, 1.492, 18.508], [6.922, 5.074, 18.975], [5.583, 7.063, 16.944], [2.437, 1.932, 17.104], [2.783, 5.418, 12.585]]}, "structure_after_r2SCAN": {"cell_angstrom": [10.5, 10.5, 30.0], "elements": "O O O O O Si Si Si Si O Si Si O O O O O O O O Si Si O O Si Si O O O O Si O O Si Si O O Si O O Si Si Si Si O Si O O O O O O Si Si O O O Si O O O O O Si O O O O O Si O O Hf O Hf Hf Hf Hf O O O O O O O O O O O Hf O O O O O O O O O O O O O O Hf Hf Hf O O O O O Hf Hf Hf O O O O O Hf Hf Hf Hf Hf Hf O Hf O Hf Hf O O O O O Hf Hf O O Hf O O O O O O O W Sc W Sc O O O O O O O O O O Sc W Sc O O O W O", "tags": "01101001111001001110010101100011110000111111101110000111000000000011100122111121112121122122212112121221121221212121121212212222112211112122211211111111111111111111111111", "positions_angstrom": [[1.5, 6.109, 8.754], [0.584, 6.576, 12.382], [3.384, -0.012, 17.165], [9.453, 1.032, 5.427], [7.617, 9.747, 11.947], [4.208, 8.184, 6.432], [9.647, 2.476, 6.222], [8.189, 8.592, 12.921], [0.503, 8.122, 11.775], [4.19, 9.782, 11.084], [8.153, 4.813, 9.538], [3.072, 6.487, 8.62], [7.533, 4.379, 8.123], [9.766, 4.126, 12.656], [8.498, 3.562, 5.808], [2.8, 2.696, 7.746], [2.239, 1.694, 10.001], [3.006, 1.168, 12.341], [3.61, 9.52, 13.71], [9.347, 2.106, 7.785], [7.524, 4.675, 6.537], [8.434, 3.41, 12.028], [7.769, 8.031, 7.865], [3.846, 3.62, 11.065], [6.704, 9.218, 7.895], [0.07, 6.745, 9.067], [7.587, 7.125, 12.518], [3.265, 4.152, 5.662], [8.193, 6.123, 6.152], [9.105, 8.671, 5.625], [2.724, 2.43, 11.366], [5.935, 3.349, 16.985], [8.949, 0.562, 9.976], [4.942, 3.316, 15.737], [9.963, 10.041, 5.938], [0.976, 9.902, 5.419], [5.645, 8.907, 6.71], [2.952, 1.328, 8.61], [6.336, 0.945, 10.624], [1.486, 3.252, 12.008], [6.816, 5.836, 11.925], [3.112, 10.009, 12.284], [7.834, 0.654, 11.193], [3.894, 5.254, 11.392], [9.578, 5.561, 9.49], [2.338, 2.895, 6.189], [8.264, 1.821, 12.264], [3.586, 6.282, 10.166], [7.109, 5.764, 10.324], [3.351, 7.867, 7.785], [0.69, 3.065, 6.057], [9.98, 10.101, 7.56], [4.397, 5.188, 6.3], [5.225, 10.417, 10.029], [5.927, 9.148, 9.312], [5.216, 5.852, 12.101], [5.934, 4.643, 6.097], [2.359, 10.478, 6.034], [3.961, 5.355, 7.868], [3.424, 9.337, 5.612], [2.252, 0.192, 7.666], [2.692, 1.472, 5.439], [4.458, 0.77, 8.874], [8.807, 7.499, 6.758], [10.143, 7.243, 7.622], [4.354, 6.725, 5.685], [0.157, 7.898, 10.198], [8.434, 3.489, 10.408], [4.921, 4.64, 14.84], [9.003, 0.622, 8.342], [7.481, 0.161, 7.912], [1.77, 9.12, 11.893], [3.922, 4.886, 24.025], [5.072, 3.135, 24.45], [7.657, 8.418, 20.325], [2.879, 4.996, 20.254], [0.24, 3.108, 19.041], [0.293, 8.379, 20.095], [10.322, 3.145, 24.454], [1.494, 9.904, 20.844], [4.018, 1.918, 18.393], [6.664, 6.651, 20.81], [2.63, 3.143, 24.401], [10.145, 8.253, 18.21], [5.392, 4.886, 22.636], [1.601, 1.442, 18.776], [1.427, 6.771, 20.833], [5.391, 8.388, 22.634], [10.318, 10.144, 24.449], [5.578, 3.324, 18.946], [7.876, 10.142, 24.399], [7.918, 8.392, 22.442], [5.393, 1.389, 22.631], [9.263, 2.932, 20.467], [2.627, 10.14, 24.396], [9.189, 9.811, 20.25], [1.673, 4.628, 18.685], [2.671, 1.395, 22.442], [9.509, 4.733, 18.71], [2.669, 8.393, 22.437], [4.018, -0.007, 20.24], [5.069, 10.138, 24.446], [5.067, 6.636, 24.449], [4.027, 6.669, 20.453], [5.533, 6.588, 18.919], [1.257, 10.144, 22.924], [5.064, -0.013, 18.411], [7.92, 4.89, 22.444], [10.318, 6.641, 24.45], [6.729, 10.159, 20.82], [7.875, 6.645, 24.4], [2.073, 8.329, 18.849], [6.51, 3.139, 22.924], [8.084, 1.201, 20.229], [1.26, 3.145, 22.926], [7.359, 7.787, 18.432], [9.183, 6.899, 20.174], [7.922, 1.394, 22.443], [6.563, 1.328, 18.858], [7.879, 3.142, 24.401], [3.285, 8.555, 20.405], [3.92, 8.388, 24.022], [9.17, 8.391, 24.027], [8.215, 4.767, 20.364], [6.506, 6.638, 22.925], [9.173, 4.891, 24.028], [2.626, 6.643, 24.392], [3.925, 1.388, 24.025], [4.035, 3.256, 20.523], [9.089, 6.572, 17.896], [6.508, 10.14, 22.924], [0.141, 8.393, 22.637], [0.553, 10.05, 16.524], [6.798, 3.183, 20.711], [0.245, 6.335, 16.765], [4.326, 4.966, 18.692], [9.174, 1.394, 24.028], [2.884, 1.624, 20.343], [0.143, 1.397, 22.638], [2.671, 4.888, 22.44], [1.255, 6.642, 22.921], [8.203, 9.633, 16.821], [4.983, 8.579, 19.128], [0.141, 4.892, 22.635], [4.994, 1.869, 15.031], [5.738, 7.869, 14.59], [3.351, 3.419, 16.439], [8.064, 6.887, 16.152], [0.982, 4.828, 12.887], [1.325, 8.118, 17.018], [6.857, 8.244, 15.966], [1.699, 5.004, 16.666], [9.789, 8.691, 12.645], [0.898, 2.859, 16.941], [2.373, 1.212, 15.361], [1.161, 4.665, 14.59], [9.178, 1.395, 15.49], [1.426, 3.163, 20.778], [2.716, 6.722, 16.198], [7.287, 4.414, 12.577], [7.913, 8.933, 14.466], [5.73, 9.709, 16.57], [4.23, 0.098, 15.23], [9.472, 0.375, 16.816], [4.451, 6.469, 15.268], [9.367, 1.408, 18.397], [6.941, 5.018, 18.849], [5.545, 6.978, 16.86], [2.475, 1.83, 17.002], [2.766, 5.39, 12.554]]}, "run_times": ["melt and quench of 2 cells with the learned potential PET-MAD, 64 runs (170 atoms): 4,254 to 5,451 s each on 4 vCPUs (AMD EPYC).", "r²SCAN relaxation, 128 runs (170 atoms): 150 to 1,060 s each on 16 vCPUs (AMD EPYC, Intel Xeon).", "HSE06 single point, 4 runs (170 atoms): 448 to 1,343 s each on 16 vCPUs (AMD EPYC, Intel Xeon)."]}